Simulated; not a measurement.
{"formula": "AlVO4", "space_group": "C2/m", "property": "lattice thermal conductivity", "of": {"temperature_K": 600}, "method": {"name": "the phonons' Boltzmann equation with three-phonon, four-phonon and isotope scattering, and wave-like tunnelling between branches, on forces from r²SCAN", "program": "The DFT code, phono3py 4.13 and FourPhonon 1.3, with our own scripts for the force constants", "known_error": "In our test of r²SCAN near 300 K on 44 crystals that are bonded in three dimensions, it lay typically 13% above single crystals' measured values and 50% above polycrystals', and one in ten was off by a factor of 2."}, "notes": ["The crystal is taken as perfectly ordered, and any mixing of its elements on one kind of site, as in a solid solution, would usually lower the conductivity, and greatly if their masses differ widely.", "The conductivity is a mean over directions, for the perfect lattice as it is at 0 K, whether or not that survives to this temperature.", "The force constants were fitted to the forces in 118 randomly displaced supercells, with Born charges found by perturbation theory with r²SCAN.", "The strongest bonds set the cubic forces' share, which says little of a loosely held atom.", "The carriers' medians are weighted by the heat that each mode carries, and that of the free path needn't be the product of the other two. These medians follow whichever modes still carry the heat, so more scattering can raise them.", "Branches are counted from the lowest at each wavevector.", "The phonons' mesh has 910 wavevectors, and a listed mode's share of the heat is that of all its equivalent wavevectors together. The modes nearest Γ also stand for the longer waves that the mesh misses, so their shares, and those of the lowest frequencies, depend on the mesh.", "Tunnelling between branches is in the conductivity, and is left out of the shares of the heat and of the medians.", "The grains' walls are taken to scatter every phonon. The values by axis within one grain have the bulk crystal's tunnelling.", "An element's sites are numbered in the order in which the structure lists them.", "Wavevectors q are in the reciprocal axes of the conventional cell.", "The remaining notes are on the crystal's structure and ground state.", "In our tests on thirteen oxides of pentavalent V, the gap in r²SCAN was from 13% narrower than the measured one to 30% wider, and more often wider."], "caution": "The crystal's structure or ground state is in some doubt; see the notes after the results.", "values": {"conductivity_W_per_m_K": 7.2, "conductivity_by_axis_W_per_m_K": {"a": 6.5, "b": 9.6, "c": 5.5}, "isotopically_pure_conductivity_W_per_m_K": 7.2, "conductivity_in_100_nm_grains_W_per_m_K": 5.4, "conductivity_by_axis_within_one_100_nm_grain_W_per_m_K": {"a": 4.8, "b": 7.4, "c": 3.8}, "frequency_below_which_heat_is_carried_in_100_nm_grains_cm-1": {"50%": 132, "90%": 466}, "percent_of_heat_by_the_lowest_three_branches_in_100_nm_grains": 60, "lattice_thermal_diffusivity_mm2_per_s": 2.1, "isochoric_heat_capacity_MJ_per_m3_K": 3.47, "heat_carriers": {"median_free_path_nm": 20, "median_speed_km_per_s": 4.5, "median_lifetime_ps": 3.7, "percent_of_heat_capacity_that_carries_half_the_heat": 0.69}, "frequency_below_which_heat_is_carried_cm-1": {"50%": 98, "90%": 387}, "percent_of_heat_by_frequency_cm-1": {"0 to 100": 52, "100 to 200": 25, "200 to 300": 7, "300 to 400": 6, "400 to 500": 3, "500 to 600": 2, "over 600": 4}, "percent_of_heat_by_branch": {"1": 29, "2": 28, "3": 15, "4": 3, "5": 2, "6": 2, "7 to 36": 22}, "modes_that_carry_the_most_heat": [{"branch": 1, "at": "q = (0, 1/13, 0)", "equivalent_wavevectors": 2, "frequency_cm-1": 31, "speed_km_per_s": 4.5, "lifetime_ps": 100, "percent_of_heat": 4.5}, {"branch": 2, "at": "q = (0, 0, 1/7)", "equivalent_wavevectors": 2, "frequency_cm-1": 38, "speed_km_per_s": 4.6, "lifetime_ps": 81, "percent_of_heat": 4.0}, {"branch": 1, "at": "q = (1/5, 0, 0)", "equivalent_wavevectors": 2, "frequency_cm-1": 28, "speed_km_per_s": 4.5, "lifetime_ps": 96, "percent_of_heat": 3.3}, {"branch": 2, "at": "q = (0, 1/13, 0)", "equivalent_wavevectors": 2, "frequency_cm-1": 35, "speed_km_per_s": 5.0, "lifetime_ps": 46, "percent_of_heat": 2.6}, {"branch": 2, "at": "q = (1/5, 0, −1/7)", "equivalent_wavevectors": 2, "frequency_cm-1": 41, "speed_km_per_s": 4.8, "lifetime_ps": 50, "percent_of_heat": 2.5}, {"branch": 1, "at": "q = (1/5, 1/13, 0)", "equivalent_wavevectors": 4, "frequency_cm-1": 45, "speed_km_per_s": 4.8, "lifetime_ps": 20, "percent_of_heat": 1.6}, {"branch": 3, "at": "q = (1/5, 1/13, 0)", "equivalent_wavevectors": 4, "frequency_cm-1": 86, "speed_km_per_s": 9.1, "lifetime_ps": 5.3, "percent_of_heat": 1.6}, {"branch": 1, "at": "q = (0, 0, 1/7)", "equivalent_wavevectors": 2, "frequency_cm-1": 34, "speed_km_per_s": 4.3, "lifetime_ps": 36, "percent_of_heat": 1.6}], "heat_capacity_weighted_anharmonic_linewidth_percent_of_frequency": 3.5, "cubic_forces_at_classical_thermal_displacements_percent_of_harmonic": 18, "four_phonon_percent_of_heat_carrying_phonons_scattering": 11, "tunnelling_percent_of_conductivity": 14}, "structure": {"cell": {"a": 11.665, "b": 3.601, "c": 6.372, "beta": 107.87}, "sites": [["Al", "4i", 0.2053, 0, 0.3179], ["V", "4i", 0.1012, 0, 0.7386], ["O", "4i", 0.0515, 0, 0.3465], ["O", "4i", 0.1405, 0, 0.0088], ["O", "4i", 0.2616, 0, 0.6476], ["O", "4i", 0.3667, 0, 0.3027]], "relaxed_in": "r²SCAN", "starting_structure": "a calculated one from the Alexandria database"}, "ground_state": {"method": "r²SCAN", "program": "dft", "energy_above_hull_meV_per_atom": 11, "magnetic_order": "none"}, "notes_on_the_results": {"notes": ["The conductivity would be 12% higher without four-phonon scattering, and 1% lower in the relaxation-time approximation.", "Our own correction for the longest sound waves, which phono3py's mesh samples poorly, gives 12% of the conductivity.", "Tunnelling isn't calculated again for the mean values without four-phonon scattering, with one isotope of each element and in grains, but is held at 0.99 W/(m K).", "By the fitted force constants, the lowest optical mode at Γ is 141 cm⁻¹, moving the atoms mostly along b, with 85% of its kinetic energy on V and 14% on O; and the lowest mode of the waves that double the cell, at q = (0, 0, 1/2), is 94 cm⁻¹, moving the atoms mostly along b, with 48% of its kinetic energy on V, 38% on O (16% on O1 and 11% on O4) and 14% on Al.", "A separate calculation of its harmonic spectrum, by frozen waves, found no imaginary mode at its own wavevectors.", "The remaining notes are on the crystal's structure and ground state.", "The crystal lies 11 meV per atom above another structure of this formula, one from the Materials Project in space group P-1."]}, "run_times": {"this_property": ["Drawing of randomly displaced supercells: 3 s on 4 vCPUs (AMD EPYC).", "r²SCAN single point, 82 runs: from 10 s (36 atoms, 2×2×2 k-mesh) to 27 s (60 atoms, 4 k-points) on 4 vCPUs (AMD EPYC), summing to 22 min.", "r²SCAN single point, 40 runs (60 atoms): from 8 s (8 k-points) to 16 s (2×2×2 k-mesh) on 16 vCPUs (AMD EPYC), summing to 7.6 min.", "r²SCAN DFPT permittivity and Born charges with their ground state (12 atoms, 120 k-points, further k-points of its own for the field's response): 9 s on 16 vCPUs (AMD EPYC).", "phono3py and FourPhonon, phonon Boltzmann transport with three-phonon scattering and randomly sampled four-phonon processes, after a fit of force constants to given forces (12 atoms, 910 three-phonon q-points): 7.0 min on 16 vCPUs (Intel Xeon).", "Together these used 5.4 vCPU-hours."]}}